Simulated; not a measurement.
{"formula": "K6WAs4", "space_group": "P6_3mc", "property": "electric field gradients and quadrupole couplings", "method": {"name": "r²SCAN+rVV10", "program": "dft", "known_error": "In our tests on 74 crystals, 83 quadrupole couplings of various elements lay typically 10% from the measured ones, and within 25% four times in five, though small ones can be far off."}, "notes": ["The gradients are for atoms at rest. Vzz is the tensor's principal value of largest size. A coupling is the size of eQVzz/h, for the isotope's tabulated quadrupole moment Q (Stone, IAEA, INDC(NDS)-0833, 2021). A site's number counts its element's sites in the structure's order.", "Spin–orbit coupling is left out, which can move the gradients at and beside W. In our tests it moved some heavy elements' by next to nothing, and Bi's in Bi₂Se₃ by over half.", "We haven't compared a gradient at W with measurement, so the known error doesn't cover it."], "caution": "The crystal's structure or ground state is in some doubt; see the notes after the results.", "values": {"sites": {"K1": {"Vzz_1e21_V_per_m2": 1.34, "asymmetry": 0.52, "isotope": "39K", "quadrupole_coupling_size_MHz": 1.96, "highest_NQR_line_MHz": 1.02}, "K2": {"Vzz_1e21_V_per_m2": -2.38, "asymmetry": 0.24, "isotope": "39K", "quadrupole_coupling_size_MHz": 3.47, "highest_NQR_line_MHz": 1.75}, "W": {"Vzz_1e21_V_per_m2": 1.0, "asymmetry": 0.0}, "As1": {"Vzz_1e21_V_per_m2": -5.31, "asymmetry": 0.0, "Vzz_axis": "along c (towards a neighbouring W)", "isotope": "75As", "quadrupole_coupling_size_MHz": 40.0, "highest_NQR_line_MHz": 20.0}, "As2": {"Vzz_1e21_V_per_m2": -2.76, "asymmetry": 0.46, "Vzz_axis": "towards a neighbouring W", "isotope": "75As", "quadrupole_coupling_size_MHz": 20.8, "highest_NQR_line_MHz": 10.7}}}, "structure": {"cell": {"a": 10.213, "c": 8.063}, "sites": [["K", "6c", 0.1456, 0.8544, 0], ["K", "6c", 0.4689, 0.5311, 0.3157], ["W", "2b", "1/3", "2/3", 0.7066], ["As", "2b", "1/3", "2/3", 0.0034], ["As", "6c", 0.2039, 0.7961, 0.6118]], "relaxed_in": "r²SCAN+rVV10", "starting_structure": "a calculated one from the Alexandria database"}, "ground_state": {"method": "r²SCAN+rVV10", "program": "dft", "energy_above_hull_meV_per_atom": 0, "magnetic_order": "none"}, "notes_on_the_results": {"notes": ["By Löwdin's projections, As1's p orbital along the axis of Vzz holds 1.36 electrons, and the two across it 1.49 each on average; As2's p orbital along the axis of Vzz holds 1.36 electrons, and the two across it 1.50 each on average. These counts move charge from anions to cations, so they compare only between sites with like neighbours, and to about 0.03 electron. In our tests an imbalance of under 0.2 electron followed the gradient poorly.", "The remaining notes are on the crystal's structure and ground state.", "At its size, the gap in r²SCAN+rVV10 is typically 20 to 40% too narrow, by our tests, and can be under half the real one."]}, "run_times": {"this_property": ["r²SCAN+rVV10 single point with electric field gradients (22 atoms, 80 k-points): 26 s on 16 vCPUs (Intel Xeon).", "r²SCAN+rVV10 single point (22 atoms, 80 k-points): 55 s on 16 vCPUs (Intel Xeon).", "Together these used 22 vCPU-minutes."]}}